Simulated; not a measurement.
{"formula": "RbCdF3", "space_group": "R-3c", "property": "spin–orbit splittings at the band edges", "method": {"name": "r²SCAN with spin–orbit coupling", "program": "dft", "known_error": "In our tests on 11 semiconductors with no atom heavier than tellurium, r²SCAN's split-off energies were typically 5% under the measured ones (in Carrier and Wei, arXiv:cond-mat/0403409), while its gaps are usually too narrow, and its spin splittings have had only one test against measurement (Sakano et al., arXiv:1205.3005)."}, "notes": ["The bands, and so the gap, were made self-consistent with spin–orbit coupling, with no atom moved.", "The crystal has an inversion, which with time reversal keeps every level twofold, so no band's spins are split.", "The remaining notes are on the crystal's structure and ground state.", "The gap of a halide in r²SCAN is typically 25 to 35% too narrow, by our tests."], "values": {"r²SCAN_gap_without_the_coupling_eV": 4.0, "r²SCAN_gap_with_the_coupling_eV": 3.99, "valence_top_at": "Γ", "conduction_bottom_at": "Γ", "valence_spin_splitting_meV": 0, "valence_spin_splitting_coefficient_α_eV_Å": 0, "conduction_spin_splitting_meV": 0, "conduction_spin_splitting_coefficient_α_eV_Å": 0}, "structure": {"cell": {"a": 6.252, "c": 15.18}, "sites": [["Rb", "6a", 0, 0, 0.25], ["Cd", "6b", 0, 0, 0], ["F", "18e", 0.4673, 0, 0.25]], "relaxed_in": "r²SCAN", "starting_structure": "a calculated one from the Alexandria database"}, "ground_state": {"method": "r²SCAN", "program": "dft", "energy_above_hull_meV_per_atom": 0, "magnetic_order": "none"}, "notes_on_the_results": {"notes": ["Without the coupling, neither edge is a threefold level that lies clear of the other bands, so no split-off energy is given."]}, "run_times": {"this_property": ["r²SCAN+SOC single point with band energies (10 atoms, 4×4×4 k-mesh, with a search for the band edges over many further k-points): 13 s on 16 vCPUs (Intel Xeon)."]}}